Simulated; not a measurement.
{"formula": "Cs2NpTa3O12", "space_group": "R-3m", "property": "Mössbauer parameters", "of": {"nucleus": "237Np"}, "method": {"name": "r²SCAN", "program": "dft", "known_error": "In our tests its isomer shifts missed 6 measured ones by 6 mm/s on average, of a range of 92."}, "notes": ["The parameters are for atoms at rest. They are calculated with harder PAW data than usual. Velocities are for the γ ray of 59.54 keV. The coupling is eQVzz, for the ground level's tabulated quadrupole moment Q of +3886 mb (Stone, IAEA, INDC(NDS)-0833, 2021).", "The isomer shift is against NpAl₂, from the density at the nucleus by a straight line that is fitted to the measured shifts of 6 sites. So few sites, of which only one is in a metal, make the known error itself unsure. The one of Np(VI) was missed by 16 mm/s when it was left out of the fit. We haven't compared this nucleus's calculated couplings with measured ones.", "Spin–orbit coupling is left out, which can move the gradients at and beside Np and Ta. In our tests it moved some heavy elements' by next to nothing, and Bi's in Bi₂Se₃ by over half.", "The remaining notes are on the crystal's structure and ground state.", "Where empty 5f levels set the gap, that in r²SCAN can be far narrower than a hybrid functional's, and we haven't tested it against measurement.", "With spin–orbit coupling a gap in r²SCAN is usually too narrow, so it needn't be nearer the real one than the gap without."], "structure": {"cell": {"a": 7.413, "c": 18.787}, "sites": [["Cs", "6c", 0, 0, 0.3859], ["Np", "3a", 0, 0, 0], ["Ta", "9d", 0.5, 0, 0.5], ["O", "18h", 0.1244, 0.8756, 0.1847], ["O", "18h", 0.1271, 0.8729, 0.9378]], "relaxed_in": "r²SCAN", "starting_structure": "a calculated one from the Alexandria database"}, "values": {"sites": {"Np": {"isomer_shift_mm_per_s": -83, "quadrupole_coupling_mm_per_s": 5.01, "Vzz_1e21_V_per_m2": 2.56, "asymmetry": 0, "Vzz_axis": "along c"}}}, "ground_state": {"method": "r²SCAN", "program": "dft", "energy_above_hull_meV_per_atom": 12, "magnetic_order": "none"}, "run_times": {"this_property": ["r²SCAN single point with electric field gradients (18 atoms, 5×5×5 k-mesh, 800 eV cutoff): 84 s on 4 vCPUs (Intel Xeon)."]}}